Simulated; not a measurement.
{"formula": "CrTiS4", "space_group": "C2/m", "property": "relaxed structure and formation energy", "method": {"name": "r²SCAN+rVV10", "program": "dft", "known_error": "On layered crystals in our tests, it missed measured formation enthalpies by 0.08 eV per atom and volumes by 1.9% on average. Its competing phases and elements may have used any of our builds. Put on one zero, their energies agreed within 0.13 meV per atom in nine of ten, but about one magnetic run in fifty ended in another state."}, "notes": ["A learned potential took the relaxation's first steps, and DFT finished it. No distortion of lower symmetry was looked for, except any that an order of spins or orbitals brings, so the crystal may be unstable against one.", "The hull is built from a list of measured and predicted phases of these elements, in the same method. Most of those were relaxed by a learned potential and then loosely by DFT, which in a few left the potential's cell as it was.", "In our tests the cohesive energies of 22 transition metals missed by 0.4 eV per atom on average, and a compound carries its elements' errors in proportion.", "The states at the Fermi level are averaged over about 0.1 eV.", "A label such as S1 counts that element's sites, in the structure's order.", "Without a U, r²SCAN+rVV10 can turn an insulating sulfide or selenide with moments into a metal, as r²SCAN did GaV₄S₈ in our tests, though most such metals had no gap in HSE06 either.", "r²SCAN+rVV10 can give a metal moments that are too large, or that the real one lacks, and can choose the wrong order."], "values": {"formation_energy_eV_per_atom": -1.127, "energy_above_hull_meV_per_atom": 80, "cohesive_energy_eV_per_atom": 4.62, "band_gap_eV": 0.0, "states_at_fermi_level_per_eV_per_atom": 0.43, "unenhanced_sommerfeld_coefficient_mJ_per_K2_per_mol_of_atoms": 1.02, "density_g_per_cm3": 3.46, "volume_Å3_per_atom": 18.22, "magnetic_order": "ferromagnetic", "kind_of_order_is_decided_in_this_method": true, "net_moment_μB_per_formula_unit": 2.2, "dimensions_of_bonding": 2, "is_polar": false, "nearest_neighbours_Å": {"Cr–S": 2.37, "Ti–S": 2.39}, "neighbours": {"Cr": "6 S at 2.37 Å [CrS₆ octahedron]", "Ti": "6 S (2 at 2.39 and 4 at 2.41 Å) [TiS₆ octahedron]", "S1": "1 Cr at 2.37 Å and 2 Ti at 2.41 Å", "S2": "2 Cr at 2.37 Å and 1 Ti at 2.39 Å"}, "shortest_distances_of_other_pairs_Å": {"Cr–Ti": 3.33, "Cr–Cr": 3.39, "Ti–Ti": 3.39}, "lowest_mixture_of_other_formulas": [{"formula": "Cr2S3", "space_group": "R-3", "share_of_atoms": 0.417, "formation_energy_eV_per_atom": -1.059, "structure_is_from": "the Materials Project"}, {"formula": "TiS3", "space_group": "P2_1/m", "share_of_atoms": 0.333, "formation_energy_eV_per_atom": -1.161, "structure_is_from": "the Materials Project"}, {"formula": "TiS2", "space_group": "P-3m1", "share_of_atoms": 0.25, "formation_energy_eV_per_atom": -1.515, "structure_is_from": "the Materials Project"}], "energy_above_that_mixture_meV_per_atom": 80}, "structure": {"cell": {"a": 12.644, "b": 3.39, "c": 5.726, "beta": 117.01}, "sites": [["Cr", "2a", 0, 0, 0], ["Ti", "2d", 0, 0.5, 0.5], ["S", "4i", 0.1257, 0, 0.4578], ["S", "4i", 0.3772, 0, 0.0357]], "relaxed_in": "r²SCAN+rVV10", "before_relaxation": {"source": "a calculated one from the Open Quantum Materials Database", "space_group": "C2/m", "cell": {"a": 13.696, "b": 3.356, "c": 5.649, "beta": 113.58}, "sites": [["Cr", "2a", 0, 0, 0], ["Ti", "2d", 0, 0.5, 0.5], ["S", "4i", 0.115, 0, 0.4414], ["S", "4i", 0.3881, 0, 0.0474]]}}, "notes_on_the_results": {"notes": ["Through its 6 S, Cr shares edges with 2 Cr and 4 Ti. Through its 6 S, Ti shares edges with 4 Cr and 2 Ti.", "The strongest bonds, judged by their lengths, form layers, and the shortest contact between those is S–S at 3.39 Å.", "The formation energy is relative to antiferromagnetic bcc Cr, ω-Ti (lower in r²SCAN+rVV10 than its usual form) and orthorhombic S₈.", "Another structure of this formula, one from the Materials Project in space group Imma, lies 21 meV per atom above the crystal."]}, "run_times": {"relaxation_and_ground_state": ["The learned potential PET-OMat, first guess at the structure, which DFT may not use (6 atoms): 8 s on 4 vCPUs (Intel Xeon).", "r²SCAN+rVV10 single point, 3 runs (6 atoms): from 8 s (288 k-points, light settings) to 9 s (288 k-points, spin-polarised, light settings) on 4 vCPUs, summing to 26 s.", "r²SCAN+rVV10 single point, 16 runs (spin-polarised, light settings): from 5 s (12 atoms, 144 k-points) to 24 s (12 atoms, 192 k-points) on 16 vCPUs, summing to 2.7 min.", "r²SCAN+rVV10 relaxation, 5 runs (spin-polarised): from 13 s (6 atoms, 384 k-points, 5 steps) to 29 s (6 atoms, 800 k-points, 6 steps) on 16 vCPUs (AMD EPYC), summing to 99 s.", "r²SCAN+rVV10 single point with band energies (6 atoms, 800 k-points, bands at 516 k-points, spin-polarised): 18 s on 16 vCPUs (Intel Xeon).", "Together these used 76 vCPU-minutes."]}}